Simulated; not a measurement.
{"material": "amorphous SiO₂/largely crystalline HfO₂ with an oxide layer of 50% Sc and 50% Ta, at 10.9×10¹⁴ cations/cm²", "family": "thinner and thicker dipole layers between amorphous silica and largely crystalline hafnia", "design": {"dopant": "Ta", "codopant": "Sc", "share": 50, "cations": 12}, "added_cations_1e14_per_cm2": {"Sc": 5.44, "Ta": 5.44}, "method": "Learned potentials made this structure. NEP89 quenched the two films, and PET-MAD relaxed them, and then, with every mass set to 25 u, melted the middle of the stack at 5000 K, held it at 3200 K for 4.5 ps, cooled it to 1400 K in 9 ps and then to 100 K, and relaxed it. r²SCAN at 500 eV (PAW, Γ point, dipole correction) then relaxed it for up to 12 steps, towards 0.12 eV/Å. Atoms tagged 0 stayed where the potentials put them, and those tagged 2 moved as one body. The undoped stacks' and crystalline oxides' values were calculated beforehand in the DFT code, with the same PAW files. A threshold shift is the vacuum step of a blank, which is the same stack with a layer of HfO₂, less this stack's. The blank's layer has as many cations as this one. What HSE06 adds to the blank is taken from a blank with eight. No cell was tested for whether bonds still join the silica to the hafnia.", "check_against_measurements": "At this dose the method failed its check. With La, Al and Y, mean shifts from the blank were 0.37 V off, where predicting no shift gives 0.29, though the three came out in the measured order. From the stack with no layer, which wasn't the check's zero, they were 0.20 V off. The measured values were interpolated or scaled from other doses, and the other elements and quantities are unchecked at this one. Measured with Sc alone, in other stacks: −0.05 V for a whole film of its oxide, with fixed charge taken out (Adachi et al., ECS Transactions 11(4), 157, 2007). Measured with Ta alone, in other stacks: about +0.1 V from a cap of unknown dose (Sato et al., VLSI Symposium 2008).", "limits": "There is no silicon channel, gate metal or fixed charge, and the layer was put at the interface by hand. The potentials have no explicit long-range electrostatics. PET-MAD's energies favour large dipoles more than r²SCAN's do, so it probably exaggerates differences between layers. The slab's free faces can set its gap. The melt's height is fixed by an assumed volume for each oxide, which the added thickness mostly repeats.", "note": "This is one small glass. Its step scatters from glass to glass by 0.6 to 1.2 V, depending on the layer, so only the mean of many is a prediction. A state's shares are as the DFT code divides it among the atoms, and another division would give other shares.", "zero_of_the_shifts": "The blank only adds HfO₂ to HfO₂, which should shift nothing, yet its vacuum step lies 0.41 ± 0.05 V from that of the stack with no layer, for an unknown cause. So the zero of these shifts is unsure by about that much, and those from the blank were mostly more negative than the measured ones. This layer's mean shift is negative from the blank and positive from the stack with no layer, so the calculation doesn't show which way it moves a threshold.", "threshold_shift_of_all_cells_V": {"mean": -0.111, "standard_error": 0.075, "cells": 128, "mean_from_the_stack_with_no_layer": 0.299}, "r2SCAN": {"vacuum_step_hafnia_less_silica_eV": -0.884, "slab_gap_eV": 3.575, "highest_filled_state_shares": {"O": 0.96, "Si": 0.0, "Hf": 0.04, "Sc": 0.0, "Ta": 0.0}, "lowest_empty_state_shares": {"O": 0.32, "Si": 0.03, "Hf": 0.01, "Sc": 0.22, "Ta": 0.42}, "threshold_shift_V": -1.438, "largest_force_left_eV_per_angstrom": 0.092, "dopants": {"Sc": {"effective_coordination_number": 4.69, "oxygen_bond_angstrom": 2.047, "share_of_its_oxygens_on_Si": 0.27, "share_of_its_oxygens_on_Hf": 0.36}, "Ta": {"effective_coordination_number": 4.63, "oxygen_bond_angstrom": 1.917, "share_of_its_oxygens_on_Si": 0.21, "share_of_its_oxygens_on_Hf": 0.45}}, "Si_O_Si_bridges": 43, "oxygens_on_one_Si": 10, "O_O_bonds": 0}, "structure_from_the_learned_potentials": {"cell_angstrom": [10.5, 10.5, 31.0], "elements": "O O O O O Si Si O Si Si Si Si O O O O O O Si O O O Si O Si Si O Si Si O O O O O O Si O O O O Si O O O O Si Si Si O O O Si Si Si O O O O O O O Si O O O Si O O Si Si O O Hf Hf O Hf Hf O Hf O O O O O Hf O O O O Hf O O Hf Hf Hf Hf Hf O Hf O O Hf Hf O O O O O O O O Hf O O Hf O Hf O O O O O Hf O O Hf O O O O O Hf O O O O Hf O Hf O O O Hf O Sc O O O Ta O Ta Ta O O O O Sc O O Sc O Sc O O O O O O O Sc O O Ta Ta O O O Sc O Ta", "tags": "111000101010110100111100010011000101110011101011010100111101110001110000212121122211121111122121111122212111222222222221211111122122211121121222111111111111111111111111111111111111", "positions_angstrom": [[7.386, 0.761, 10.026], [1.243, 7.831, 9.909], [8.876, 6.26, 13.416], [3.056, 2.138, 5.493], [9.836, 2.84, 7.786], [6.588, 8.017, 8.742], [9.172, 5.248, 12.187], [6.633, 6.939, 7.538], [2.779, 8.251, 9.54], [5.746, 5.693, 7.05], [5.33, 3.5, 11.521], [9.728, 3.36, 6.231], [9.217, 9.538, 10.682], [3.652, 9.62, 13.242], [7.892, 8.933, 8.588], [2.56, 0.451, 11.266], [4.562, 0.267, 6.66], [6.863, 2.815, 7.726], [6.602, 6.287, 11.376], [1.39, 2.626, 12.235], [6.405, 2.445, 12.207], [6.38, 7.231, 10.106], [1.737, 2.535, 6.326], [1.404, 1.349, 7.403], [3.181, 6.99, 6.906], [1.011, 6.234, 10.192], [0.522, 5.616, 8.735], [4.098, 9.515, 7.527], [9.232, 10.019, 12.238], [3.897, 6.771, 13.566], [2.936, 9.624, 8.678], [5.341, 8.984, 8.416], [10.031, 4.957, 6.356], [0.078, 0.424, 12.316], [1.696, 6.51, 6.504], [1.151, 1.253, 11.405], [3.651, 8.556, 10.879], [7.643, 3.047, 15.189], [3.284, 7.019, 8.54], [5.412, 4.876, 8.412], [3.805, 9.979, 11.688], [0.555, 1.603, 9.926], [5.484, 5.116, 11.521], [1.871, 3.975, 7.095], [3.841, 3.211, 12.004], [6.883, 3.196, 6.131], [4.815, 5.947, 14.693], [2.634, 3.271, 13.049], [3.531, 8.483, 6.404], [2.218, 4.845, 13.457], [0.426, 2.668, 5.371], [2.575, 6.269, 12.658], [5.512, 3.273, 8.526], [0.095, 1.511, 8.358], [2.424, 5.889, 11.059], [7.92, 5.344, 11.189], [10.422, 5.773, 11.298], [8.566, 3.182, 19.647], [6.562, 4.777, 6.001], [5.269, 0.155, 11.465], [6.862, 9.326, 15.064], [8.484, 10.201, 9.388], [9.449, 0.382, 8.26], [4.343, 6.039, 6.326], [8.344, 2.953, 5.523], [6.695, 0.943, 11.524], [5.43, 2.864, 10.039], [6.68, 7.365, 12.589], [0.892, 5.282, 7.196], [4.426, 1.811, 6.284], [4.299, 2.592, 7.707], [5.72, 2.302, 5.436], [7.349, 1.773, 25.199], [2.663, 2.806, 18.634], [2.096, 0.63, 25.619], [3.509, 9.501, 17.976], [3.849, 1.78, 25.199], [9.203, 7.651, 18.512], [5.032, 5.819, 18.018], [2.094, 5.884, 25.627], [0.346, 3.033, 23.62], [9.096, 8.323, 25.568], [5.44, 4.551, 21.93], [1.004, 3.129, 19.487], [3.663, 0.935, 21.598], [5.601, 0.63, 25.622], [2.748, 1.001, 17.648], [7.257, 1.52, 18.084], [6.771, 1.908, 21.065], [8.219, 1.072, 19.973], [9.401, 9.39, 21.995], [0.344, 5.559, 23.812], [3.844, 7.034, 25.196], [4.141, 8.46, 21.332], [9.097, 9.691, 24.09], [7.389, 3.517, 17.994], [7.29, 3.771, 21.221], [7.656, 9.644, 19.682], [0.277, 3.236, 21.345], [9.121, 4.334, 21.994], [9.094, 5.882, 25.629], [0.346, 1.776, 25.2], [5.598, 9.694, 24.094], [5.75, 7.648, 20.537], [5.596, 5.886, 25.626], [5.037, 4.481, 14.13], [9.231, 8.813, 13.329], [0.749, 8.424, 20.499], [7.349, 0.308, 23.801], [5.596, 3.072, 25.574], [9.097, 3.068, 25.582], [2.096, 9.697, 24.09], [2.093, 8.325, 25.562], [0.346, 8.285, 23.61], [7.347, 7.03, 25.199], [0.346, 0.312, 23.804], [9.096, 4.44, 24.107], [7.356, 3.031, 23.62], [5.593, 8.326, 25.568], [3.691, 10.067, 19.995], [3.847, 8.286, 23.61], [2.358, 9.701, 22.031], [0.44, 10.434, 21.262], [2.139, 4.222, 21.975], [8.802, 4.454, 16.93], [10.134, 7.298, 21.72], [7.828, 0.318, 12.518], [7.351, 8.28, 23.612], [3.845, 5.558, 23.813], [3.857, 2.671, 20.441], [3.85, 0.312, 23.806], [5.596, 4.446, 24.104], [2.098, 3.071, 25.574], [5.622, 9.593, 17.832], [9.618, 1.583, 21.465], [3.244, 6.542, 21.068], [0.345, 7.032, 25.196], [0.581, 5.931, 20.644], [1.744, 7.016, 19.326], [9.095, 0.625, 25.62], [10.172, 0.277, 19.418], [7.348, 5.558, 23.813], [2.094, 4.444, 24.103], [3.848, 3.033, 23.617], [5.667, 2.996, 15.235], [3.719, 7.439, 18.607], [6.393, 4.59, 19.443], [0.992, 5.997, 17.781], [2.616, 8.849, 14.651], [3.994, 5.952, 16.139], [6.798, 10.462, 16.717], [7.396, 7.813, 19.615], [6.689, 6.871, 18.06], [5.206, 9.981, 22.025], [1.554, 7.414, 15.471], [0.008, 2.378, 15.38], [1.886, 1.674, 15.772], [1.539, 10.258, 15.075], [3.02, 2.451, 14.378], [1.927, 5.419, 16.123], [1.731, 1.558, 21.588], [9.566, 6.269, 17.114], [3.805, 8.991, 16.017], [5.646, 4.049, 17.021], [3.514, 4.8, 19.145], [9.422, 3.871, 13.028], [8.932, 7.492, 15.619], [5.664, 1.147, 15.833], [8.348, 6.921, 20.961], [10.078, 9.394, 18.031], [6.228, 6.647, 15.072], [0.036, 5.313, 15.286], [9.375, 3.72, 14.972], [3.728, 4.662, 21.099], [1.578, 8.795, 18.104], [1.6, 7.536, 12.975], [8.678, 10.164, 16.9], [10.462, 7.253, 14.207], [2.275, 3.528, 16.823], [7.538, 7.805, 14.288]]}, "structure_after_r2SCAN": {"cell_angstrom": [10.5, 10.5, 31.0], "elements": "O O O O O Si Si O Si Si Si Si O O O O O O Si O O O Si O Si Si O Si Si O O O O O O Si O O O O Si O O O O Si Si Si O O O Si Si Si O O O O O O O Si O O O Si O O Si Si O O Hf Hf O Hf Hf O Hf O O O O O Hf O O O O Hf O O Hf Hf Hf Hf Hf O Hf O O Hf Hf O O O O O O O O Hf O O Hf O Hf O O O O O Hf O O Hf O O O O O Hf O O O O Hf O Hf O O O Hf O Sc O O O Ta O Ta Ta O O O O Sc O O Sc O Sc O O O O O O O Sc O O Ta Ta O O O Sc O Ta", "tags": "111000101010110100111100010011000101110011101011010100111101110001110000212121122211121111122121111122212111222222222221211111122122211121121222111111111111111111111111111111111111", "positions_angstrom": [[7.402, 0.726, 10.046], [1.266, 7.787, 9.956], [8.847, 6.052, 13.357], [3.056, 2.138, 5.493], [9.836, 2.84, 7.786], [6.588, 8.017, 8.742], [9.168, 5.092, 12.096], [6.633, 6.939, 7.538], [2.781, 8.243, 9.537], [5.746, 5.693, 7.05], [5.362, 3.441, 11.515], [9.728, 3.36, 6.231], [9.258, 9.499, 10.642], [3.615, 9.551, 13.229], [7.892, 8.933, 8.588], [2.585, 0.402, 11.234], [4.562, 0.267, 6.66], [6.863, 2.815, 7.726], [6.652, 6.214, 11.292], [1.398, 2.551, 12.215], [6.379, 2.349, 12.249], [6.367, 7.207, 10.08], [1.737, 2.535, 6.326], [1.404, 1.349, 7.403], [3.181, 6.99, 6.906], [1.045, 6.179, 10.199], [0.522, 5.616, 8.735], [4.098, 9.515, 7.527], [9.272, 9.915, 12.216], [4.014, 6.61, 13.46], [2.936, 9.624, 8.678], [5.341, 8.984, 8.416], [10.031, 4.957, 6.356], [0.117, 0.328, 12.307], [1.696, 6.51, 6.504], [1.162, 1.178, 11.387], [3.681, 8.516, 10.855], [7.727, 2.67, 15.114], [3.284, 7.019, 8.54], [5.412, 4.876, 8.412], [3.816, 9.924, 11.688], [0.556, 1.57, 9.924], [5.539, 5.052, 11.463], [1.871, 3.975, 7.095], [3.827, 3.173, 11.838], [6.883, 3.196, 6.131], [4.91, 5.745, 14.582], [2.696, 3.152, 12.962], [3.531, 8.483, 6.404], [2.313, 4.721, 13.419], [0.426, 2.668, 5.371], [2.68, 6.134, 12.588], [5.512, 3.273, 8.526], [0.095, 1.511, 8.358], [2.471, 5.769, 10.995], [7.974, 5.286, 11.035], [10.48, 5.695, 11.335], [8.658, 2.854, 19.392], [6.562, 4.777, 6.001], [5.291, 0.079, 11.488], [6.896, 9.171, 14.881], [8.499, 10.187, 9.385], [9.449, 0.382, 8.26], [4.343, 6.039, 6.326], [8.344, 2.953, 5.523], [6.72, 0.859, 11.545], [5.538, 2.825, 10.029], [6.757, 7.265, 12.513], [0.892, 5.282, 7.196], [4.426, 1.811, 6.284], [4.299, 2.592, 7.707], [5.72, 2.302, 5.436], [7.474, 1.346, 24.994], [2.8, 2.488, 18.467], [2.221, 0.203, 25.413], [3.58, 9.197, 17.816], [3.973, 1.353, 24.993], [9.337, 7.451, 18.308], [5.153, 5.518, 17.867], [2.218, 5.456, 25.421], [0.471, 2.606, 23.414], [9.221, 7.896, 25.362], [5.576, 4.171, 21.736], [1.118, 2.741, 19.275], [3.778, 0.553, 21.425], [5.726, 0.202, 25.416], [2.861, 0.704, 17.465], [7.224, 1.241, 17.921], [6.918, 1.573, 20.854], [8.325, 0.729, 19.724], [9.538, 8.971, 21.785], [0.469, 5.131, 23.606], [3.969, 6.606, 24.991], [4.259, 8.079, 21.095], [9.222, 9.264, 23.884], [7.455, 3.214, 17.765], [7.419, 3.433, 20.988], [7.663, 9.329, 19.576], [0.414, 2.84, 21.14], [9.254, 3.933, 21.786], [9.219, 5.454, 25.424], [0.47, 1.349, 24.994], [5.722, 9.267, 23.888], [5.873, 7.227, 20.318], [5.721, 5.458, 25.42], [5.175, 4.306, 13.956], [9.296, 8.642, 13.218], [0.916, 8.007, 20.361], [7.474, -0.119, 23.596], [5.72, 2.644, 25.368], [9.222, 2.641, 25.376], [2.22, 9.27, 23.884], [2.218, 7.897, 25.357], [0.47, 7.857, 23.404], [7.472, 6.603, 24.993], [0.47, -0.116, 23.598], [9.221, 4.013, 23.901], [7.48, 2.604, 23.415], [5.717, 7.899, 25.363], [3.816, 9.735, 19.802], [3.972, 7.858, 23.405], [2.491, 9.318, 21.828], [0.551, 10.021, 21.018], [2.254, 3.829, 21.781], [8.881, 4.188, 16.719], [10.257, 6.882, 21.528], [7.872, 0.228, 12.513], [7.476, 7.853, 23.406], [3.97, 5.13, 23.608], [3.967, 2.313, 20.259], [3.974, -0.116, 23.6], [5.721, 4.019, 23.898], [2.223, 2.644, 25.368], [5.704, 9.271, 17.653], [9.752, 1.188, 21.194], [3.354, 6.159, 20.893], [0.469, 6.605, 24.99], [0.696, 5.528, 20.43], [1.855, 6.656, 19.146], [9.22, 0.198, 25.414], [10.248, -0.172, 19.165], [7.473, 5.13, 23.607], [2.218, 4.017, 23.897], [3.973, 2.606, 23.411], [5.724, 2.711, 15.0], [3.834, 7.136, 18.477], [6.468, 4.252, 19.223], [1.065, 5.676, 17.588], [2.624, 8.625, 14.582], [4.052, 5.681, 15.99], [6.793, 10.255, 16.564], [7.526, 7.495, 19.425], [6.853, 6.524, 17.864], [5.325, 9.568, 21.822], [1.573, 7.147, 15.339], [0.138, 2.17, 15.182], [2.017, 1.458, 15.629], [1.538, 9.99, 15.14], [3.167, 2.266, 14.216], [1.989, 5.122, 15.929], [1.846, 1.159, 21.361], [9.643, 6.009, 16.96], [3.892, 8.63, 15.874], [5.735, 3.79, 16.782], [3.638, 4.461, 18.971], [9.357, 3.674, 12.869], [9.069, 7.342, 15.506], [5.574, 0.912, 15.726], [8.488, 6.521, 20.7], [10.218, 9.125, 17.622], [6.311, 6.457, 14.988], [0.079, 5.066, 15.089], [9.42, 3.449, 14.831], [3.855, 4.288, 20.932], [1.688, 8.463, 17.946], [1.714, 7.409, 12.894], [8.678, 9.969, 16.728], [10.515, 7.0, 14.052], [2.392, 3.242, 16.659], [7.607, 7.63, 14.212]]}, "run_times": ["melt and quench of 2 cells with the learned potential PET-MAD, 64 runs (180 atoms): 2,666 to 7,675 s each on 4 vCPUs (AMD EPYC, Intel Xeon).", "r²SCAN relaxation, 128 runs (180 atoms): 144 to 955 s each on 16 vCPUs (AMD EPYC, Intel Xeon).", "HSE06 single point, 4 runs (180 atoms): 532 to 933 s each on 16 vCPUs (AMD EPYC)."]}